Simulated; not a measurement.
{"formula": "Ti6Ni2N", "space_group": "C2/m", "property": "orbital make-up of the electronic states", "method": {"name": "r²SCAN, with Löwdin's projections of the states", "program": "our DFT code", "known_error": "In our tests on 61 crystals, our DFT code and VASP agreed within 0.05 eV on a centre and 1 point on a share nine times in ten, but another choice of orbitals often changes a share by 10 to 60% of itself, and typically moves a centre by 0.1 eV, or by 0.3 for an early metal's d and 0.7 for a metal's p."}, "notes": ["Our DFT code projects the states on free atoms' orbitals, made orthogonal by Löwdin's method, and our own script averages over energy, so counts and shares are approximate.", "A shell's centre is the mean energy of the middle 80% of its filled states, over all its element's atoms, and its marks are the means around their 10% and 90% points. Its count includes its share of the bonds, so a formally empty shell has one too.", "What a shell has below the lowest energy that is counted, as in the 2s bands of N, O and F, is left out, so its count can be short.", "Energies are from the Fermi level, and states are counted down to −12 eV. A shell may have gaps between its marks, so its centre is a mean and needn't be a level. Weight in a distant band can pull a mark far out, and the centre too.", "Densities of states are of both spins, and are converged to about 5%, except beside narrow peaks and in dips. Those at the Fermi level are averaged over about 0.1 eV, so beside a steep edge they take in its tail.", "The rest of the states lies in shells that aren't named, such as most elements' outer s, or in no orbital, as between the atoms. Most metals' empty p shells aren't projected on, so their neighbours' counts and shares take in part of that weight."], "structure": {"cell": {"a": 10.168, "b": 3.006, "c": 8.252, "beta": 90.92}, "sites": [["Ti", "4i", 0.0634, 0, 0.2425], ["Ti", "4i", 0.3691, 0, 0.0564], ["Ti", "4i", 0.37, 0, 0.446], ["Ni", "4i", 0.2403, 0, 0.7437], ["N", "2a", 0, 0, 0]], "relaxed_in": "r²SCAN", "starting_structure": "a calculated one from the Alexandria database"}, "values": {"filled_shells": {"Ti 3d": {"electrons_per_atom": 2.9, "centre_eV": -1.66, "lower_mark_eV": -4.4, "upper_mark_eV": -0.3}, "Ni 3d": {"electrons_per_atom": 8.8, "centre_eV": -2.69, "lower_mark_eV": -3.3, "upper_mark_eV": -1.5}, "N 2p": {"electrons_per_atom": 4.2, "centre_eV": -5.33, "lower_mark_eV": -6.2, "upper_mark_eV": -3.4}}, "states_at_the_fermi_level_per_eV_per_atom": 0.8, "mean_states_per_eV_per_atom_in_ranges_from_the_fermi_level": {"−1.5 to 0 eV": 0.98, "−0.3 to 0 eV": 0.95, "0 to 0.3 eV": 0.69, "0 to 1.5 eV": 1.05}, "shares_at_the_fermi_level_percent": {"Ti 3d": 76, "Ni 3d": 11, "N 2p": 1, "the rest": 13}, "states_at_the_fermi_level_per_eV_per_atom_of_its_element": {"Ti 3d": 0.91, "Ni 3d": 0.39, "N 2p": 0.044}}, "ground_state": {"method": "r²SCAN", "program": "our DFT code", "energy_above_hull_meV_per_atom": 33, "magnetic_order": "none"}, "notes_on_the_results": {"notes": ["Within 1.5 eV of the Fermi level the density of states, per eV and atom and averaged over about 0.1 eV, is highest (1.37) at +1.05 eV. Within 1.5 eV of the Fermi level it is lowest (0.55) at the lower end of that range."]}, "run_times": {"this_property": ["Our DFT code, r²SCAN single point with density of states (9 atoms, 720 k-points, 4,232-point k-mesh for the density of states): 52 s on 16 vCPUs (AMD EPYC)."]}}